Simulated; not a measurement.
{"formula": "Rb3Re2NCl10", "space_group": "I4/mmm", "property": "refractive index and optical absorption", "method": {"name": "r²SCAN+rVV10 by independent particles, moved to HSE06's gap, without excitons, local fields, phonons or spin–orbit coupling", "program": "dft", "known_error": "We have no test on magnets, and in our tests on 54 other crystals with direct gaps over 1.2 eV, it missed the refractive index measured below the gap by 3% on average."}, "notes": ["In a magnet one shift for all transitions is crude, and those within an ion's own shell, which colour many such crystals, are missing. If p, d or f levels of Re form a band edge, spin–orbit coupling mixes them, which can brighten a weak or forbidden transition, though not one that parity forbids, and can shrink the spread between polarisations.", "Spin–orbit coupling, which is left out, may change the gap and this spectrum.", "The onsets share the error of HSE06's gap. In our one test on a magnet of a 4d or 5d metal HSE06's gap was about 2 eV wider than the measured one, and in 44 magnetic insulators of 3d metals it missed by 0.7 eV on average.", "The remaining notes are on the crystal's structure and ground state.", "Without a U, the gap in r²SCAN+rVV10 of a compound with moments on an open d shell can be several times too narrow.", "With spin–orbit coupling a gap in r²SCAN+rVV10 is usually too narrow, so it needn't be nearer the real one than the gap without.", "The magnetic orders were compared without spin–orbit coupling, which is strong on Re, and can change which is lowest.", "r²SCAN+rVV10 can choose the wrong magnetic order, or give one to a crystal that really has none."], "caution": "Some of these results are doubtful; see the notes after them.", "values": {"refractive_index_at_long_wavelengths": 1.96, "electronic_permittivity": 3.85, "refractive_index_at_589_nm": 2.09, "refractive_index_at_589_nm_by_polarisation": {"across c": 2.0, "along c": 2.27}, "birefringence_at_long_wavelengths": 0.197, "birefringence_at_589_nm": 0.284, "abbe_number": null, "onset_of_direct_absorption_at_1_per_μm_eV": 2.38, "onset_above_band_gap_eV": 0.29, "onset_of_direct_absorption_at_10_per_μm_eV": 2.87, "direct_absorption_at_589_nm_per_μm": 0, "efficiency_of_an_ideal_solar_cell_0.5_μm_thick_by_direct_absorption_percent": 6.9}, "structure": {"cell": {"a": 7.084, "c": 17.338}, "sites": [["Rb", "2a", 0, 0, 0], ["Rb", "4d", 0, 0.5, 0.25], ["Re", "4e", 0, 0, 0.3964], ["N", "2b", 0, 0, 0.5], ["Cl", "4e", 0, 0, 0.2545], ["Cl", "16m", 0.2345, 0.2345, 0.3877]], "relaxed_in": "r²SCAN+rVV10", "starting_structure": "a calculated one, made by putting other elements into a structure from the Materials Project or the Crystallography Open Database and relaxing it with the learned potential PET-OMat"}, "ground_state": {"method": "r²SCAN+rVV10", "program": "dft", "energy_above_hull_meV_per_atom": 10, "magnetic_order": "antiferromagnetic"}, "notes_on_the_results": {"notes": ["Every transition is moved up by 0.98 eV, which makes the least direct gap 2.19 eV, as in HSE06. The band gap in HSE06 is 2.10 eV, and without phonons nothing is absorbed between the two.", "The transition across r²SCAN+rVV10's least direct gap is forbidden or nearly so: its Kane energy 2|p|²/m is under 0.01 eV. The first transition at that point whose mean Kane energy is 1 eV or more lies 1.54 eV higher.", "Some polarisation reaches 1 per μm at 2.37 eV, and each has done so by 2.83 eV. But they don't all reach it at once until 3.30 eV. By axis, it is first reached at 2.40 eV across c and 2.37 eV along c.", "Up to 9 eV, the mean ε₂, smoothed by 0.1 eV, has 7 peaks, of which the lowest in energy and the most prominent are 0.34 at 2.4 eV, 7.3 at 3.9 eV, 3.1 at 6.8 eV and 3.3 at 8.4 eV.", "The mean index rises by 0.0481 from 656 to 486 nm, for an Abbe number of 22.8, which doesn't count, since the crystal absorbs at or near those wavelengths.", "Sunlight (AM1.5G) offers 12.5 mA/cm² above the band gap of 2.10 eV, of which a film 500 nm thick on a mirror, with no reflection at its front, absorbs 4.3 by direct transitions. With only the radiative loss of a perfect absorber with that gap, a film's efficiency would be 6.9%.", "The order of its spins splits polarisations that the given structure makes alike, so the spread of the onsets is unsure, and the birefringence may owe something to that order.", "The remaining notes are on the crystal's structure and ground state.", "The ground state's band edges weren't searched for again with spin–orbit coupling, so its gap with that may be too wide."]}, "run_times": {"this_property": ["HSE06 single point with band energies (32 atoms, 8 k-points, bands at 4 k-points, spin-polarised): 68 s on 32 vCPUs (Intel Xeon).", "r²SCAN+rVV10 single point with independent-particle optics (32 atoms, 64 k-points, 307 bands, k·p interpolation between the k-points, spin-polarised): 3.5 min on 16 vCPUs (Intel Xeon).", "r²SCAN+rVV10 single point with independent-particle optics (32 atoms, 64 k-points, 1 k-point for the optics, 69 empty bands, spin-polarised): 3.9 min on 16 vCPUs (Intel Xeon).", "Together these used 2.6 vCPU-hours."]}}